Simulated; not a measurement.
{"formula": "RbLiReCl6", "space_group": "P-31c", "property": "band gap", "method": {"name": "HSE06, without phonons or spin–orbit coupling", "program": "dft", "known_error": "In our one test on a magnet of a 4d or 5d metal HSE06's gap was about 2 eV wider than the measured one, and in 44 magnetic insulators of 3d metals it missed by 0.7 eV on average."}, "notes": ["Whether the gap is direct is judged in the zone of the magnetic cell, which is twice as large as the crystal's primitive cell and folds its bands.", "Excitations within a partly filled d shell can absorb light far below this gap.", "Spin–orbit coupling, which is left out, may change this gap.", "The remaining notes are on the crystal's structure and ground state.", "The magnetic orders were compared without spin–orbit coupling, which is strong on Re, and can change which is lowest.", "r²SCAN+rVV10 can choose the wrong magnetic order, or give one to a crystal that really has none."], "caution": "The crystal's structure or ground state is in some doubt; see the notes after the results.", "structure": {"cell": {"a": 6.346, "c": 14.529}, "sites": [["Rb", "2b", 0, 0, 0], ["Li", "2c", "1/3", "2/3", 0.25], ["Re", "2d", "2/3", "1/3", 0.25], ["Cl", "12i", 0.0201, 0.373, 0.6559]], "relaxed_in": "r²SCAN+rVV10", "starting_structure": "a calculated one from the Alexandria database"}, "values": {"band_gap_eV": 3.12, "gap_type": "direct", "least_direct_gap_eV": 3.12, "band_gap_with_spin_orbit_eV": null}, "ground_state": {"method": "r²SCAN+rVV10", "program": "dft", "energy_above_hull_meV_per_atom": 36, "band_gap_eV": 2.01, "band_gap_with_spin_orbit_eV": 1.77, "magnetic_order": "antiferromagnetic"}, "notes_on_the_results": {"notes": ["HSE06 with spin–orbit coupling isn't set up here for magnets. The change that the coupling makes in r²SCAN+rVV10 would leave a gap of 2.88 eV, but what it does to this partly filled shell there needn't hold in HSE06.", "The remaining notes are on the crystal's structure and ground state.", "The ground state's band edges weren't searched for again with spin–orbit coupling, so its gap with that may be too wide."]}, "run_times": {"this_property": ["HSE06 single point with band energies (36 atoms, 6 k-points, bands at 9 k-points, spin-polarised): 2.8 min on 32 vCPUs (Intel Xeon)."]}}